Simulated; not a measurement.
{"formula": "ScPt5Ge", "space_group": "P4/mmm", "property": "optical response and colour of a metal", "method": {"name": "r²SCAN", "program": "dft", "known_error": "In our tests on 21 metals, its reflectance near 633 nm missed the measured one by 4 percentage points in the median, but by 19 to 28 in copper, TiN and AuAl₂, and in an earlier test by 38 in VN."}, "notes": ["The spectrum is that of independent particles, without local fields or spin–orbit coupling. The free electrons' damping isn't calculated, but taken as 0.1 eV. The transitions between bands are smeared by 0.1 eV, and their lifetimes, which would smooth peaks and dips, are left out.", "A reflectance is a flat surface's at normal incidence, and the colour is that of its mirror reflection in daylight. They and ε are means over polarisations. The film is free-standing and has that mean ε, and the sunlight is AM1.5G. The sphere is far smaller than the wavelength, and a value for a range is a mean over photon energy.", "The lowest plasmon is taken as the first energy at which ε₁ rises through zero with an ε₂ under 2, or under 5 if that zero is sharp. The strongest peak of energy loss can lie far higher. Over 8 eV ε₁ often grazes zero, so the plasmon can be many eV wide, and another zero could have counted. Its energy hasn't been tested against measurement."], "structure": {"cell": {"a": 3.975, "c": 7.137}, "sites": [["Sc", "1a", 0, 0, 0], ["Pt", "1c", 0.5, 0.5, 0], ["Pt", "4i", 0, 0.5, 0.2825], ["Ge", "1d", 0.5, 0.5, 0.5]], "relaxed_in": "r²SCAN", "starting_structure": "a calculated one from the Alexandria database"}, "values": {"unscreened_plasma_energy_of_free_electrons_eV": 4.42, "least_unscreened_plasma_energy_over_polarisations_eV": 3.82, "polarisation_of_plasmon_and_onset": "across c", "lowest_plasmon_eV": 22.58, "interband_onset_eV": null, "reflectance_percent": {"450 nm": 65, "550 nm": 60, "633 nm": 60, "650 nm": 60}, "permittivity_at_633_nm": {"ε1": 16, "ε2": 40}, "interband_ε2": {"0.5 eV": 8.4, "0.75 eV": 14, "1 eV": 15, "1.25 eV": 18, "1.5 eV": 24, "2 eV": 41, "3 eV": 20, "5 eV": 9.9}, "colour_CIELAB": {"L*": 83, "a*": 0, "b*": -3, "C*": 3}, "sunlight_absorbed_by_an_opaque_piece_percent": 43, "daylight_through_a_10_nm_film_percent": 11, "width_of_hyperbolic_range_eV": 0.0, "absorption_of_a_small_sphere_in_water_um2_per_um3": {"400 to 700 nm": 8.5, "700 to 1350 nm": 3.0}, "mean_interband_ε2_from_800_to_2500_nm": 16}, "ground_state": {"method": "r²SCAN", "program": "dft", "energy_above_hull_meV_per_atom": 0, "magnetic_order": "none"}, "notes_on_the_results": {"notes": ["The free electrons' plasma energy is 4.42 eV (4.7 across c and 3.8 along c). The plasmon is given for light polarised across c, where the crystal conducts best. That polarisation's ε₁ first rises through zero at 0.83 eV, but with an ε₂ of 16 that is too damped to count as a plasmon. The lowest zero that is sharp, or has little loss, is the plasmon at 22.58 eV.", "Up to 8 eV, the mean ε₂ of the transitions between bands has a local peak of 41 at 2.0 eV. For light polarised across c, the ε₂ of the transitions between bands is already over 1 at 0.3 eV, the lowest energy that is looked at, so no onset is given. A clear window, in which it stays under 1 just above the plasmon, is looked for only where the plasmon lies under 5 eV.", "At 633 nm, depending on the polarisation, it reflects 58% across c and 64% along c, a contrast of 6 points.", "The absorption of a small sphere of it in water has no strong, clear peak between 0.5 and 5 eV, but rises to 52 μm² per μm³ by 5 eV. The sphere's plasmon needs ε₁ near −3.5 and a small ε₂.", "From 2.13 eV to 2.53 eV, ε₁ is negative for one polarisation and positive for another, and that is the widest of several such stretches. But to count as hyperbolic it has to be larger in size than ε₂ in both, and no such range is 0.05 eV wide. Within that stretch it comes nearest at 2.39 eV, where ε is 7.6 + 33i across c and −9.2 + 40i along c."]}, "run_times": {"this_property": ["r²SCAN single point with independent-particle optics (7 atoms, 512 k-points, 124 bands, k·p interpolation between the k-points): 96 s on 4 vCPUs (AMD EPYC)."]}}